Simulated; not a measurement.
{"step": "SiO* → O* + Si*", "face": "tetragonal MoSi₂(112)", "about": "Part of a network of reactions for the thermal atomic layer deposition of MoSi2 on itself. The slab was cut from the crystal at rev-vdW-DF2's lattice (a = 3.215, c = 7.867 Å), and is 8.3 Å thick, with its lowest 57% of atoms held and Si outermost. In rev-vdW-DF2 it had the lowest surface energy of 19 endings of 9 low-index faces that aren't polar, each in its smallest cell, at chemical potentials midway between those of the film's equilibria with its two neighbouring solids. In rev-vdW-DF2's tests of this slab with Cl, CO and an adatom, a finer k-mesh than the energies' moved an energy of adsorption by up to 0.02 eV (1.8%), a wider cell (where the site was the same) by 0.03 eV (2.3%), and more held layers by 0.09 eV (7.4%), where the percentages are of those energies' mean size. Its outer atoms shift off their symmetric places, in patterns that lie within 0.02 eV a cell of one another. The film is taken to be this form of the crystal, though it may grow in another, or be amorphous.", "method": "Plane-wave PAW DFT in our DFT code. rev-vdW-DF2 made the structures and vibrations, from starts that learned potentials proposed, and r²SCAN+rVV10, optB88-vdW and RPBE are single points on those structures. optB88-vdW is close kin to rev-vdW-DF2, so their agreement shows little, and RPBE has no dispersion, so it binds large fragments too weakly. A star marks what is adsorbed. Each fragment is alone in its cell on a clean face, where a film that grows is crowded and rough. Energies are electronic, with no zero-point energy unless they say so. The slab is Mo24Si60, with its lowest 48 atoms held, in a cell of 1.24 nm² by 22.5 Å, with a dipole correction. Its k-mesh is 2×2 shifted for structures and 3×3 for energies, which are extrapolated from a Gaussian smearing of 0.2 eV. Each energy had a search for lower electronic states. rev-vdW-DF2's also tested for a magnet, and the other methods have spin only where it found one. Wavenumbers are with the slab held still, so by the reduced mass the stretch of a bond to one of its atoms is too low, by up to about half where that atom is much the lighter. Reactants and products are each at their lowest found, and apart, from runs that aren't among those timed here. Free molecules and solids were relaxed in rev-vdW-DF2 too, in cells and meshes of their own, and each method has one cutoff for them and the slab. Atoms count as bonded within 1.22 times the sum of their covalent radii plus 0.1 Å, and hollows of different stacking aren't told apart.", "search": "The learned potential PET-MAD began 18 scans and 40 guesses with the bonds half made, and refined the lowest, which it also tried at 24 other places. Another learned potential climbed from 32 copies of the lowest tops. DFT tried 3 of the lowest paths, and a lower one may exist. Moves between sites and conformers are taken to be faster than the step. One calculator jumped between all these structures, which is the likely cause of any warning on its trajectory's energy.", "known_errors": ["Against 15 barriers of small molecules on Ru, Rh, Ir and NiAl, derived from measurements (three are those of functionals that match molecular beams, one of them RPBE), the mean absolute error was 0.41 eV (46% of the mean size) in rev-vdW-DF2, 0.50 (55%) in r²SCAN+rVV10, 0.35 (39%) in optB88-vdW and 0.16 (18%) in RPBE. On average rev-vdW-DF2 put the 7 from the gas 0.56 eV (77%) too low, the 5 splittings on the surface 0.29 eV (31%) too low and the 3 recombinations 0.28 eV (22%) too high. In rev-vdW-DF2, 29 differences between them of over 0.2 eV (0.87 on average) were 58% off, and 86% had the right sign. So rev-vdW-DF2 missed our pass mark (0.2 eV and 25%, with differences under 50% off and 85% right in sign). RPBE met it. Trends between faces are barely tested. No measured case had a halogen, a precursor or a large ligand, or was on Mo or a silicide.", "No measured case had B, Si, P, a bare cluster or a C–C scission, and the error in an energy of formation grows with each atom.", "A random 162 steps were searched again on PET-MAD alone, about three times as hard and from another seed. In rev-vdW-DF2 its top was over 0.1 eV lower (about 14% of a typical barrier) in 24, and that much higher in 11. Only 10 of the lower ones were converged saddles that lead to the products, and those were at most 0.5 eV lower.", "As a test of the program alone, VASP made r²SCAN+rVV10 single points on the same structures for 1099 steps of smaller fragments without spin. Its barriers differed from our DFT code's by a mean 0.004 eV (0.6% of their mean size), and by at most 0.03."], "outcome": "The top is a saddle that was converged on DFT's forces, with a negative curvature along its mode. DFT relaxations from its two sides gave the structures before and after it. Those could stop at 0.05 eV/Å, so either may be a shelf and no true minimum.", "top_above_the_reactants_eV": {"rev-vdW-DF2": 0.84, "r²SCAN+rVV10": 0.98, "optB88-vdW": 0.76, "RPBE": 0.95, "range": "0.22 eV, 25% of their mean size (0.22 eV without RPBE)"}, "top_above_the_free_molecule_eV": {"rev-vdW-DF2": -1.61, "r²SCAN+rVV10": -1.82, "optB88-vdW": -1.56, "RPBE": -1.02, "range": "0.80 eV, 53% of their mean size (0.26 eV without RPBE)", "signs": "agree"}, "reaction_energy_eV": {"rev-vdW-DF2": 0.06, "r²SCAN+rVV10": 0.08, "optB88-vdW": 0.05, "RPBE": 0.17, "range": "0.12 eV, of values near zero (0.03 eV without RPBE)", "signs": "agree"}, "rates": {"about": "By transition-state theory, at kT/h over the highest in free energy of the top and the two sides, with no tunnelling, diffusion or count of equivalent paths. Where two fragments meet, a constant is per site, and is to be multiplied by both coverages. The adsorbate's atoms vibrate harmonically on a rigid slab, with imaginary modes and those under 50 cm⁻¹ raised to that, which understates the entropy of what is loosely bound.", "°C": [200, 300, 400], "forward": {"rev-vdW-DF2_zero_point_change_to_the_top_eV": -0.02, "rev-vdW-DF2_prefactor_over_the_top_at_300_°C_per_s": "3.5e+12", "log10_rate_constant_per_s": {"rev-vdW-DF2": [3.8, 5.3, 6.4], "r²SCAN+rVV10": [2.2, 4.1, 5.3], "optB88-vdW": [4.5, 6.0, 7.0], "RPBE": [2.5, 4.3, 5.5], "range": [2.3, 1.9, 1.7], "range_without_RPBE": [2.3, 1.9, 1.7]}}, "backward": {"rev-vdW-DF2_zero_point_change_to_the_top_eV": -0.01, "rev-vdW-DF2_prefactor_over_the_top_at_300_°C_per_s": "5.8e+12", "log10_rate_constant_per_s": {"rev-vdW-DF2": [4.6, 6.1, 7.1], "r²SCAN+rVV10": [3.3, 4.9, 6.1], "optB88-vdW": [5.3, 6.6, 7.5], "RPBE": [4.5, 6.0, 7.0], "range": [2.0, 1.7, 1.4], "range_without_RPBE": [2.0, 1.7, 1.4]}}, "from_the_gas": {"about": "Of an ideal gas that is trapped at every collision, and then either leaves or takes this step, on 15 sites a nm².", "collisions_per_site_and_s_at_10_Pa": [12000.0, 11000.0, 10000.0], "log10_chance_per_collision": {"rev-vdW-DF2": [0.0, 0.0, 0.0], "r²SCAN+rVV10": [0.0, 0.0, 0.0], "optB88-vdW": [0.0, 0.0, 0.0], "RPBE": [0.0, 0.0, 0.0], "range": [0.0, 0.0, 0.0], "range_without_RPBE": [0.0, 0.0, 0.0]}}}, "in_rev-vdW-DF2": {"apart": {"SiO*": "O to 1 Si; Si to 1 Mo and 4 Si", "O*": "O to 1 Mo and 2 Si", "Si*": "Si to 1 Mo and 4 Si"}, "along_the_path": {"before": {"eV_against_the_top_on_the_structures_mesh": -0.48, "parting_O1–Si2_Å": 1.84, "bonded": "O to 2 Si; Si to 1 Mo and 2 Si"}, "top": {"eV_against_the_top_on_the_structures_mesh": 0.0, "parting_O1–Si2_Å": 2.95, "bonded": "O to 2 Si; Si to 1 Mo and 3 Si"}, "after": {"eV_against_the_top_on_the_structures_mesh": -0.48, "parting_O1–Si2_Å": 3.96, "bonded": "O to 2 Si; Si to 1 Mo and 2 Si"}}, "at_the_top": {"bonds_to_the_slab_Å": {"O1–Si(s)": [1.72, 1.73], "Si2–Si(s)": [2.48, 2.54, 2.91], "Si2–Mo(s)": [2.68]}, "bader_charge_e": -1.44, "bader_charges_e": {"O1": -1.61, "Si2": 0.17}, "work_function_eV": {"clean": 4.58, "with_it": 4.82}, "d_band_centre_of_the_bonded_atoms_when_clean_eV": -0.28, "largest_move_of_a_slab_atom_Å": 0.38, "wavenumbers_cm-1": "57i 151 197 245 493 550", "structure_Å": "O1 0.00 0.00 0.79; Si2 2.90 0.20 1.30; Si(s) -0.49 -1.20 -0.34; Si(s) -0.84 1.30 0.03; Mo(s) 3.74 -0.19 -1.22; Si(s) 2.82 2.13 -0.36; Si(s) 2.40 -1.92 0.11; Si(s) 5.22 1.51 0.14"}}, "notes": ["No barrier was sought between the gas and its adsorbed state."], "doubts": ["Some of these results are doubtful; see the notes after them."], "notes_on_the_results": {"doubts": ["SiO* moves distant atoms of the slab by up to 0.43 Å, so its energy may include a change of the face itself."]}, "run_times": ["a search for a fragment's poses with the learned potential PET-MAD (86 atoms): 186 s on 16 vCPUs (AMD EPYC).", "a search for a step's saddles with the learned potential PET-MAD (86 atoms): 1,248 s on 16 vCPUs (AMD EPYC).", "rev-vdW-DF2 search for a saddle and its ends in our DFT code, with the learned potential PET-MAD choosing the steps, 2 runs (86 atoms): 252 to 962 s each on 16 vCPUs (AMD EPYC).", "rev-vdW-DF2 relaxation of a slab in our DFT code (84 atoms): 23 s on 16 vCPUs (AMD EPYC).", "rev-vdW-DF2 single point on a slab in our DFT code, with a search for lower electronic states, 3 runs (84 to 86 atoms): 14 to 228 s each on 16 vCPUs (AMD EPYC).", "r²SCAN+rVV10 single point on a slab in our DFT code, with a search for lower electronic states, 2 runs (84 to 86 atoms): 67 to 119 s each on 16 vCPUs (AMD EPYC).", "optB88-vdW single point on a slab in our DFT code, with a search for lower electronic states, 2 runs (84 to 86 atoms): 36 to 46 s each on 16 vCPUs (AMD EPYC).", "RPBE single point on a slab in our DFT code, with a search for lower electronic states, 2 runs (84 to 86 atoms): 15 to 31 s each on 16 vCPUs (AMD EPYC).", "searches for saddles and their ends with a learned potential, and not DFT (86 atoms): 11 s on one shared H100.", "rev-vdW-DF2 force constants of an adsorbate by finite differences in our DFT code (86 atoms): 213 s on 16 vCPUs (AMD EPYC)."]}